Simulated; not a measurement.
{"formula": "AgZn2F5", "space_group": "Cmcm", "property": "relaxed structure and formation energy", "method": {"name": "r²SCAN", "program": "dft", "known_error": "On oxides and halides in our tests, it missed measured formation enthalpies by 0.07 eV per atom and volumes by 1% on average. Its competing phases and elements may have used one too. Put on one zero, their energies agreed within 0.13 meV per atom in nine of ten, but about one magnetic run in fifty ended in another state."}, "notes": ["A learned potential took the relaxation's first steps, and DFT finished it. No distortion of lower symmetry was looked for, except any that an order of spins or orbitals brings, so the crystal may be unstable against one.", "The hull is built from a list of measured and predicted phases of these elements, in the same method. Most of those were relaxed by a learned potential and then loosely by DFT, which in a few left the potential's cell as it was.", "In our tests the cohesive energies of 22 transition metals missed by 0.4 eV per atom on average, and a compound carries its elements' errors in proportion.", "A label such as F1 counts that element's sites, in the structure's order.", "The formation energy is relative to fcc Ag, hcp Zn and F₂ molecules.", "Our list of phases has no other structure of this formula, so none was compared.", "r²SCAN puts Cu's and Ag's filled d levels too high, so such a compound's gap is typically 1 to 2 eV too narrow, and can close."], "values": {"formation_energy_eV_per_atom": -2.205, "energy_above_hull_meV_per_atom": 34, "cohesive_energy_eV_per_atom": 3.48, "band_gap_eV": 1.88, "gap_is_direct": true, "least_direct_gap_eV": 1.88, "density_g_per_cm3": 5.38, "volume_Å3_per_atom": 12.87, "magnetic_order": "none", "dimensions_of_bonding": 3, "is_polar": false, "nearest_neighbours_Å": {"Zn–F": 1.98, "Ag–F": 2.41}, "neighbours": {"Ag": "5 F (4 at 2.41 and 1 at 2.45 Å) [distorted AgF₅ square pyramid]", "Zn": "6 F at 1.98 to 2.11 Å [ZnF₆ octahedron, angles 77 to 101°]", "F1": "2 Zn at 1.98 Å (148° apart) and 1 Ag at 2.45 Å", "F2": "3 Zn (2 at 2.03 and 1 at 2.11 Å)", "F3": "2 Zn at 2.02 and 2.04 Å (103° apart) and 2 Ag at 2.41 Å"}, "shortest_distances_of_other_pairs_Å": {"Zn–Zn": 3.17, "Ag–Zn": 3.48, "Ag–Ag": 3.98}, "lowest_mixture_of_other_formulas": [{"formula": "AgZnF3", "space_group": "R-3c", "share_of_atoms": 0.625, "formation_energy_eV_per_atom": -2.028, "structure_is_by_analogy": true}, {"formula": "ZnF2", "space_group": "P4_2/mnm", "share_of_atoms": 0.375, "formation_energy_eV_per_atom": -2.591, "structure_is_from": "the Materials Project"}], "energy_above_that_mixture_meV_per_atom": 34}, "structure": {"cell": {"a": 3.978, "b": 10.273, "c": 10.075}, "sites": [["Ag", "4c", 0, 0.0649, 0.25], ["Zn", "8f", 0, 0.3576, 0.061], ["F", "4c", 0, 0.3036, 0.25], ["F", "8f", 0, 0.1742, 0.5335], ["F", "8f", 0, 0.4533, 0.6162]], "relaxed_in": "r²SCAN", "before_relaxation": {"source": "a calculated one from the Alexandria database", "space_group": "Cmcm", "cell": {"a": 4.016, "b": 10.677, "c": 10.284}, "sites": [["Ag", "4c", 0, 0.0741, 0.25], ["Zn", "8f", 0, 0.359, 0.061], ["F", "4c", 0, 0.3055, 0.25], ["F", "8f", 0, 0.1768, 0.5323], ["F", "8f", 0, 0.4554, 0.6154]]}}, "notes_on_the_results": {"notes": ["Through its 5 F, Ag shares edges with 2 Ag, and corners with 10 Zn. Through its 6 F, Zn shares edges with 3 Zn, and corners with 5 Ag and 3 Zn (Zn–F–Zn 148 to 156°).", "The relaxed crystal is itself among the listed phases, one from Alexandria.", "No moments survive from a start with parallel spins.", "The band gap is direct, at Γ."]}, "run_times": {"relaxation_and_ground_state": ["The learned potential PET-MAD, first guess at the structure, which DFT may not use (16 atoms): 10 s on 4 vCPUs (AMD EPYC).", "r²SCAN single point (16 atoms, 48 k-points, spin-polarised): 6 s on 16 vCPUs (AMD EPYC).", "r²SCAN single point (16 atoms, 180 k-points): 7 s on 4 vCPUs (AMD EPYC 9R45).", "r²SCAN relaxation (16 atoms, 48 k-points, 5 steps): 4 s on 16 vCPUs (AMD EPYC).", "r²SCAN single point with band energies (16 atoms, 48 k-points, bands at 82 k-points): 8 s on 16 vCPUs (AMD EPYC).", "r²SCAN single point with band energies (16 atoms, 48 k-points, bands at 17 k-points): 13 s on 4 vCPUs (AMD EPYC).", "Together these used 6.8 vCPU-minutes."]}}